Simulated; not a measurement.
{"formula": "Mn3O4", "space_group": "Pbcm", "property": "lattice thermal conductivity", "of": {"temperature_K": 300}, "method": {"name": "the phonons' Boltzmann equation with three-phonon, four-phonon and isotope scattering but none by spins, and wave-like tunnelling between branches, on forces from r²SCAN+U", "program": "The DFT code, phono3py 4.13 and FourPhonon 1.3, with our own scripts for the force constants", "known_error": "In our test of r²SCAN near 300 K on 44 crystals that are bonded in three dimensions, it lay typically 13% above single crystals' measured values and 50% above polycrystals', and one in ten was off by a factor of 2. None of those was a metal or a magnet, or held hydrogen."}, "notes": ["The conductivity is a mean over directions, for the perfect lattice as it is at 0 K, whether or not that survives to this temperature.", "The force constants were fitted to the forces in 26 randomly displaced supercells, with Born charges found by perturbation theory with PBEsol+U, on the crystal as relaxed in that, with a U of 3.9 eV on Mn.", "The forces are those of the antiferromagnetic state that was calculated, at 0 K. Heat that the spins carry is left out, and so is their scattering of phonons. That scattering would lower the lattice's part, above all where the spins are disordered. In our test at 300 K, MnF₂, MnO and MnTe, and NiO and Fe₂O₃ with a U, came out at 0.7 to 1.4 times their measured conductivities, but Cr₂O₃ at 3.4 times.", "The strongest bonds set the cubic forces' share, which says little of a loosely held atom.", "The carriers' medians are weighted by the heat that each mode carries, and that of the free path needn't be the product of the other two. These medians follow whichever modes still carry the heat, so more scattering can raise them.", "Branches are counted from the lowest at each wavevector.", "The phonons' mesh has 325 wavevectors, and a listed mode's share of the heat is that of all its equivalent wavevectors together. The modes nearest Γ also stand for the longer waves that the mesh misses, so their shares, and those of the lowest frequencies, depend on the mesh.", "Tunnelling between branches is in the conductivity, and is left out of the shares of the heat and of the medians.", "An element's sites are numbered in the order in which the structure lists them.", "The heat capacity and the diffusivity too are the vibrations' alone.", "Wavevectors q are in the reciprocal axes of the conventional cell.", "The remaining notes are on the crystal's structure and ground state.", "The measured crystal that matches it was made under high pressure, and may be only metastable at normal pressure.", "A real form can lie above another if it is made at high pressure or temperature. DFT can also misrank two forms, as r²SCAN puts rutile above anatase, and hcp Co above bcc.", "In our tests on oxides of divalent Mn or Ni, the gap in r²SCAN with a U was mostly too narrow, by up to 1.8 eV.", "r²SCAN+U can choose the wrong magnetic order, or give one to a crystal that really has none."], "values": {"conductivity_W_per_m_K": 4.3, "conductivity_by_axis_W_per_m_K": {"a": 4.5, "b": 3.6, "c": 4.7}, "isotopically_pure_conductivity_W_per_m_K": 4.3, "conductivity_in_100_nm_grains_W_per_m_K": 3.4, "conductivity_by_axis_within_one_100_nm_grain_W_per_m_K": {"a": 3.9, "b": 2.9, "c": 3.5}, "frequency_below_which_heat_is_carried_in_100_nm_grains_cm-1": {"50%": 107, "90%": 406}, "percent_of_heat_by_the_lowest_three_branches_in_100_nm_grains": 40, "lattice_thermal_diffusivity_mm2_per_s": 1.3, "isochoric_heat_capacity_MJ_per_m3_K": 3.21, "heat_carriers": {"median_free_path_nm": 11, "median_speed_km_per_s": 3.3, "median_lifetime_ps": 3.4, "percent_of_heat_capacity_that_carries_half_the_heat": 0.88}, "frequency_below_which_heat_is_carried_cm-1": {"50%": 80, "90%": 338}, "percent_of_heat_by_frequency_cm-1": {"0 to 50": 22, "50 to 100": 36, "100 to 150": 13, "150 to 200": 11, "200 to 250": 4, "250 to 300": 3, "300 to 350": 2, "350 to 400": 2, "400 to 450": 2, "450 to 500": 2, "over 500": 4}, "percent_of_heat_by_branch": {"1": 11, "2": 23, "3": 17, "4": 5, "5": 2, "6": 2, "7 to 84": 40}, "modes_that_carry_the_most_heat": [{"branch": 3, "at": "q = (0, 0, 1/5)", "equivalent_wavevectors": 2, "frequency_cm-1": 54, "speed_km_per_s": 7.6, "lifetime_ps": 29, "percent_of_heat": 7.1}, {"branch": 2, "at": "q = (1/13, 1/5, 0)", "equivalent_wavevectors": 4, "frequency_cm-1": 42, "speed_km_per_s": 3.9, "lifetime_ps": 38, "percent_of_heat": 4.7}, {"branch": 2, "at": "q = (0, 1/5, 0)", "equivalent_wavevectors": 2, "frequency_cm-1": 28, "speed_km_per_s": 4.1, "lifetime_ps": 36, "percent_of_heat": 2.4}, {"branch": 2, "at": "q = (1/13, 0, 1/5)", "equivalent_wavevectors": 4, "frequency_cm-1": 46, "speed_km_per_s": 4.2, "lifetime_ps": 16, "percent_of_heat": 2.4}, {"branch": 2, "at": "q = (0, 0, 1/5)", "equivalent_wavevectors": 2, "frequency_cm-1": 29, "speed_km_per_s": 4.0, "lifetime_ps": 36, "percent_of_heat": 2.4}, {"branch": 2, "at": "q = (1/13, 1/5, 1/5)", "equivalent_wavevectors": 8, "frequency_cm-1": 52, "speed_km_per_s": 3.9, "lifetime_ps": 9.6, "percent_of_heat": 2.1}, {"branch": 3, "at": "q = (0, 1/5, 0)", "equivalent_wavevectors": 2, "frequency_cm-1": 48, "speed_km_per_s": 6.7, "lifetime_ps": 12, "percent_of_heat": 2.1}, {"branch": 2, "at": "q = (0, 1/5, 1/5)", "equivalent_wavevectors": 4, "frequency_cm-1": 40, "speed_km_per_s": 3.9, "lifetime_ps": 18, "percent_of_heat": 2.1}], "heat_capacity_weighted_anharmonic_linewidth_percent_of_frequency": 2.6, "cubic_forces_at_classical_thermal_displacements_percent_of_harmonic": 15, "four_phonon_percent_of_heat_carrying_phonons_scattering": 10, "tunnelling_percent_of_conductivity": 14}, "measured": ["Measured on Mn3O4 (I41/amd): thermal conductivity 7.23 W/(m K) (ceramic, 310.9 K, bulk density 4.21 g/cm3, not fully dense).", "Measured on Mn3O4 (I41/amd): thermal conductivity 7.23 W/(m K) (ceramic, 310.9 K, bulk density 4.21 g/cm3)."], "structure": {"cell": {"a": 3.026, "b": 9.818, "c": 9.613}, "sites": [["Mn", "4d", 0.1918, 0.1437, 0.25], ["Mn", "8e", 0.2952, 0.6156, 0.5694], ["O", "4c", 0.125, 0.25, 0], ["O", "4d", 0.3049, 0.7989, 0.25], ["O", "8e", 0.2966, 0.5297, 0.1117]], "relaxed_in": "r²SCAN+U (U = 1.7 eV on Mn)", "starting_structure": "a measured one from the Crystallography Open Database"}, "ground_state": {"method": "r²SCAN+U", "program": "dft", "energy_above_hull_meV_per_atom": 42, "magnetic_order": "antiferromagnetic"}, "notes_on_the_results": {"notes": ["The conductivity would be 12% higher without four-phonon scattering, and 2% lower in the relaxation-time approximation.", "Our own correction for the longest sound waves, which phono3py's mesh samples poorly, gives 11% of the conductivity.", "The grains' walls are taken to scatter every phonon. The conductivity in grains includes 0.62 W/(m K) of tunnelling, which was calculated again with the walls' scattering added to the modes' widths. The values by axis within one grain include tunnelling.", "Tunnelling isn't calculated again for the mean values without four-phonon scattering and with one isotope of each element, but is held at 0.61 W/(m K).", "By the fitted force constants, the lowest optical mode at Γ is 66 cm⁻¹, moving the atoms mostly along a, with 62% of its kinetic energy on Mn (62% on Mn2) and 38% on O (30% on O3); and the lowest mode of the waves that double the cell, at q = (0, 0, 1/2), is 40 cm⁻¹, moving the atoms mostly along a, with 70% of its kinetic energy on Mn (51% on Mn2 and 19% on Mn1) and 30% on O (18% on O3). A mode can be low because its atoms are heavy, so these shares needn't show which atom is held most loosely.", "A separate calculation of its harmonic spectrum, by frozen waves, found no imaginary mode at its own wavevectors.", "The remaining notes are on the crystal's structure and ground state.", "The crystal lies 42 meV per atom above another structure of this formula, a measured one (COD 9001963) in space group I4_1/amd."]}, "run_times": {"this_property": ["Drawing of randomly displaced supercells: 5 s on 4 vCPUs (Intel Xeon).", "r²SCAN+U single point, 30 runs (spin-polarised): from 1.8 min (168 atoms, 6 k-points) to 14 min (280 atoms, 9 k-points) on 16 vCPUs, summing to 2.2 h.", "PBEsol+U single point, 2 runs (56 atoms, 16 k-points, spin-polarised): 32 to 40 s each on 4 vCPUs (AMD EPYC).", "PBEsol+U single point (56 atoms, 72 k-points, spin-polarised): 41 s on 16 vCPUs (AMD EPYC).", "PBEsol+U search for the lowest filling of the orbitals (56 atoms, 8 k-points, spin-polarised, light settings): 54 s on 4 vCPUs (AMD EPYC).", "PBEsol+U relaxation (56 atoms, 16 k-points, spin-polarised, 7 steps): 29 s on 16 vCPUs (AMD EPYC).", "PBEsol+U single point with band energies, 4 runs (56 atoms, 72 k-points, spin-polarised): from 27 s (bands at 4 k-points) to 81 s (bands at 54 k-points) on 16 vCPUs (AMD EPYC), summing to 3.3 min.", "PBEsol+U DFPT permittivity and Born charges with their ground state (56 atoms, 54 k-points, further k-points of its own for the field's response, spin-polarised): 2.9 min on 16 vCPUs (AMD EPYC).", "phono3py and FourPhonon, phonon Boltzmann transport with three-phonon scattering and randomly sampled four-phonon processes, after a fit of force constants to given forces (28 atoms, 325 three-phonon q-points): 6.8 min on 16 vCPUs (AMD EPYC).", "Together these used 38 vCPU-hours."]}}